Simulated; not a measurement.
{"material": "amorphous Ba₀.₇Sc₀.₃O₁.₁₅ on 4H-SiC", "family": "amorphous insulators on GaN and silicon carbide", "design": {"channel": "4H-SiC", "host": "Ba", "guest": "Sc", "share": 0.3, "nitrogen": 0}, "what": "one cell of amorphous Ba₀.₇Sc₀.₃O₁.₁₅", "formula": "Ba32Sc14O53", "method": "Quenched from the melt with the learned potential PET-MAD, which also gave the vibrations, and relaxed with its cell in r²SCAN (our DFT code). The gap with vibrations is from one snapshot, so its difference from the gap at rest is noisy. A gap is at Γ. It passes over one filled level for every 20 anions, and up to as many empty ones that are spread over fewer than ten atoms. Our DFT code is version 0.2.0, and VASP is version 6.6.1, in our patched build r10. PET-MAD gives forces in two ways, as the gradient of its energy and by a quicker direct prediction, which needn't agree with it. This cell was quenched with the gradient, and the glasses in the method's own check against measurements with the direct forces. The optical permittivity is from r²SCAN in VASP.", "check_against_measurements": {"summary": "Barriers for holes were compared with 18 photoemission values from three groups, mostly of simple oxides on GaN. A change of insulator within one group's values was 0.63 eV off, against 1.03 eV for predicting no change, but among the metal oxides alone it was hardly better than predicting no change. Barriers for electrons failed the same check (1.6 eV off, no better than no change), and oxynitrides, the interface's own dipole and the other properties are unchecked.", "properties": {"barrier for holes": {"bar": "missed, with an error in a change of 0.63 eV, where 0.5 was allowed and predicting no change gives 1.03", "least_change_taken_as_resolved": "0.65 eV"}}, "failed": {"barrier for electrons": "an error in a change of 1.63 eV, against a bar of 0.50 and 1.60 for predicting no change"}}, "known_limit": "Against 12 measured cases on GaN and SiC, ten of this method's conduction edges were within about 0.8 eV, as often high as low. MgO's was about 3 eV too low, and that of an oxide of Al and Ti 1.5 eV too high. So a change in the barrier for electrons between insulators was no better than predicting none.", "caveats": ["By our own rule, a cell is partly crystallised if its cations' strongest Bragg peak is over half a perfect crystal's. Glassy ones have 0.15 to 0.4 of it, and some lie between.", "The hybrid's gaps of these glasses can miss those of real films by about 2 eV either way. Silica's is 9.9 eV against a measured 8.9 (Afanas'ev and Stesmans, 2000), and MgO's barriers on GaN are 2.3 eV for holes and 0.1 for electrons, against a measured 1.2 and 2.8 (Supardan and colleagues, 2019)."], "quench_ps": 14.1, "partly_crystallised": false, "density_g_cm3": 4.806, "optical_permittivity_zz": 3.526, "gap_ev": {"r2scan": 3.234, "hse06": 4.129, "dielectric_dependent_pbe0": 5.128, "dielectric_dependent_pbe0_with_vibrations": 5.052}, "cations": {"Ba": {"anions_around": 5.344, "median_bond_angstrom": 2.698}, "Sc": {"anions_around": 4.357, "median_bond_angstrom": 2.001}}, "largest_force_left_ev_angstrom": 0.066, "structure_from_learned_potential": {"lattice_angstrom": [[12.755, 0.0, 0.0], [0.0, 12.755, 0.0], [0.0, 0.0, 12.755]], "sites_fractional": [["Ba", 0.8733, 0.2237, 0.3089], ["Ba", 0.6643, 0.7952, 0.7611], ["Ba", 0.4287, 0.6679, 0.2252], ["Ba", 0.5246, 0.5611, 0.5934], ["Ba", 0.1694, 0.2932, 0.1913], ["O", 0.2318, 0.8669, 0.908], ["O", 0.2435, 0.731, 0.248], ["Ba", 0.8006, 0.347, 0.9412], ["O", 0.2289, 0.7952, 0.6419], ["O", 0.9715, 0.9795, 0.9682], ["O", 0.5883, 0.3578, 0.0665], ["O", 0.8357, 0.4103, 0.2495], ["O", 0.3165, 0.1564, 0.6281], ["Ba", 0.6691, 0.3863, 0.3779], ["Sc", 0.1486, 0.84, 0.5206], ["O", 0.6526, 0.8813, 0.9561], ["O", 0.507, 0.4701, 0.2859], ["O", 0.3978, 0.9042, 0.2143], ["Ba", 0.4454, 0.9086, 0.0198], ["O", 0.9085, 0.487, 0.8407], ["Sc", 0.6087, 0.3457, 0.7437], ["O", 0.1434, 0.3543, 0.3875], ["Ba", 0.8948, 0.7187, 0.5662], ["O", 0.1128, 0.3901, 0.0195], ["Ba", 0.842, 0.5663, 0.1466], ["O", 0.475, 0.3439, 0.8217], ["Ba", 0.2732, 0.0303, 0.7673], ["Ba", 0.0511, 0.8111, 0.823], ["O", 0.2118, 0.0459, 0.2382], ["O", 0.6648, 0.1932, 0.2737], ["Sc", 0.6606, 0.7569, 0.0449], ["O", 0.8114, 0.0106, 0.4534], ["O", 0.5407, 0.1106, 0.0815], ["Sc", 0.4602, 0.4055, 0.1544], ["O", 0.0384, 0.1503, 0.1417], ["Ba", 0.8697, 0.0983, 0.776], ["Ba", 0.1702, 0.0163, 0.0252], ["Sc", 0.0932, 0.2795, 0.913], ["O", 0.4294, 0.0503, 0.8717], ["O", 0.2543, 0.9147, 0.4313], ["Ba", 0.6753, 0.7039, 0.3808], ["O", 0.8644, 0.7246, 0.7604], ["O", 0.7709, 0.1686, 0.0479], ["Sc", 0.0464, 0.0317, 0.252], ["Ba", 0.1573, 0.5751, 0.0359], ["Ba", 0.309, 0.3336, 0.717], ["Ba", 0.5104, 0.1652, 0.5609], ["O", 0.2096, 0.1756, 0.9134], ["Ba", 0.1968, 0.5941, 0.5864], ["O", 0.7339, 0.7702, 0.1846], ["O", 0.8816, 0.3287, 0.4775], ["Ba", 0.8084, 0.4439, 0.629], ["O", 0.9816, 0.1204, 0.627], ["O", 0.7192, 0.2457, 0.7958], ["O", 0.5703, 0.9897, 0.4662], ["O", 0.66, 0.4857, 0.776], ["O", 0.0775, 0.8732, 0.2418], ["Ba", 0.232, 0.1244, 0.4525], ["Ba", 0.4377, 0.8381, 0.5277], ["Sc", 0.0992, 0.7239, 0.2914], ["O", 0.6966, 0.9928, 0.6997], ["O", 0.3781, 0.5118, 0.0792], ["O", 0.7093, 0.8036, 0.5517], ["O", 0.1077, 0.3494, 0.7715], ["O", 0.4007, 0.2186, 0.4159], ["Ba", 0.0494, 0.2944, 0.5668], ["Ba", 0.4034, 0.2276, 0.9698], ["Ba", 0.9208, 0.8324, 0.1042], ["Sc", 0.6438, 0.2167, 0.1223], ["O", 0.5144, 0.7153, 0.0422], ["O", 0.6028, 0.3524, 0.5861], ["O", 0.8923, 0.0139, 0.1933], ["Sc", 0.8595, 0.6297, 0.8799], ["O", 0.0311, 0.0941, 0.3925], ["O", 0.3679, 0.2821, 0.1739], ["O", 0.0142, 0.507, 0.6201], ["O", 0.7804, 0.565, 0.4693], ["O", 0.4912, 0.6862, 0.4301], ["Ba", 0.5417, 0.5302, 0.9365], ["Ba", 0.345, 0.4008, 0.4003], ["Ba", 0.9707, 0.4858, 0.3876], ["Sc", 0.2583, 0.8952, 0.273], ["O", 0.9736, 0.6863, 0.9663], ["O", 0.0183, 0.621, 0.2134], ["O", 0.0904, 0.7095, 0.4488], ["O", 0.4844, 0.7238, 0.7051], ["O", 0.346, 0.4753, 0.5864], ["O", 0.953, 0.2121, 0.927], ["Ba", 0.625, 0.0696, 0.8836], ["Ba", 0.3249, 0.7196, 0.8132], ["O", 0.0135, 0.8946, 0.5709], ["Ba", 0.4404, 0.1073, 0.2603], ["Sc", 0.9548, 0.0272, 0.5113], ["Ba", 0.7101, 0.9895, 0.2749], ["Sc", 0.0477, 0.4926, 0.7717], ["Sc", 0.698, 0.9572, 0.5483], ["Sc", 0.9176, 0.1053, 0.0501], ["O", 0.732, 0.6332, 0.9747], ["O", 0.1559, 0.6007, 0.8031]]}, "structure_after_r2scan": {"lattice_angstrom": [[12.626, -0.636, -0.376], [-0.636, 12.801, -0.119], [-0.376, -0.119, 12.596]], "sites_fractional": [["Ba", 0.8999, 0.2284, 0.2937], ["Ba", 0.6603, 0.8009, 0.7834], ["Ba", 0.3912, 0.6702, 0.2022], ["Ba", 0.537, 0.5652, 0.6181], ["Ba", 0.1913, 0.3085, 0.1767], ["O", 0.2316, 0.8888, 0.9094], ["O", 0.2033, 0.7226, 0.2201], ["Ba", 0.8643, 0.348, 0.9667], ["O", 0.2651, 0.7915, 0.6157], ["O", 0.9586, 0.9675, 0.9649], ["O", 0.6007, 0.3624, 0.077], ["O", 0.813, 0.3595, 0.1795], ["O", 0.3202, 0.154, 0.6134], ["Ba", 0.6698, 0.3413, 0.4097], ["Sc", 0.1521, 0.8378, 0.5199], ["O", 0.6535, 0.8934, 0.9823], ["O", 0.5732, 0.4779, 0.2927], ["O", 0.3939, 0.8907, 0.2377], ["Ba", 0.4299, 0.9295, 0.0282], ["O", 0.9275, 0.5009, 0.8257], ["Sc", 0.6358, 0.3561, 0.771], ["O", 0.1835, 0.3354, 0.3823], ["Ba", 0.8642, 0.7522, 0.5557], ["O", 0.0918, 0.3958, 0.014], ["Ba", 0.7513, 0.532, 0.1629], ["O", 0.4921, 0.3481, 0.8252], ["Ba", 0.2719, 0.0243, 0.7533], ["Ba", 0.0365, 0.8063, 0.8284], ["O", 0.2127, 0.0373, 0.2185], ["O", 0.6894, 0.1805, 0.2806], ["Sc", 0.6233, 0.7619, 0.0524], ["O", 0.8223, 0.9512, 0.4765], ["O", 0.5553, 0.1214, 0.0887], ["Sc", 0.4882, 0.4037, 0.1698], ["O", 0.042, 0.1523, 0.146], ["Ba", 0.866, 0.1103, 0.7626], ["Ba", 0.1587, 0.037, 0.0105], ["Sc", 0.1067, 0.2894, 0.9025], ["O", 0.4365, 0.0541, 0.8616], ["O", 0.2415, 0.9144, 0.4158], ["Ba", 0.6304, 0.6639, 0.3764], ["O", 0.8352, 0.7113, 0.7493], ["O", 0.7836, 0.1667, 0.0446], ["Sc", 0.0436, 0.0261, 0.2459], ["Ba", 0.0975, 0.5937, 0.0335], ["Ba", 0.3156, 0.3247, 0.7202], ["Ba", 0.524, 0.1579, 0.5964], ["O", 0.2273, 0.2021, 0.9114], ["Ba", 0.2355, 0.5953, 0.5309], ["O", 0.6724, 0.7693, 0.2059], ["O", 0.882, 0.3419, 0.4623], ["Ba", 0.8249, 0.457, 0.6346], ["O", 0.979, 0.1338, 0.615], ["O", 0.7348, 0.2508, 0.8083], ["O", 0.5706, 0.9988, 0.4627], ["O", 0.7003, 0.4986, 0.8114], ["O", 0.0564, 0.8705, 0.2295], ["Ba", 0.2505, 0.1384, 0.4244], ["Ba", 0.4265, 0.8384, 0.4711], ["Sc", 0.0632, 0.727, 0.2797], ["O", 0.6902, 0.991, 0.6999], ["O", 0.4001, 0.4976, 0.097], ["O", 0.6485, 0.7881, 0.556], ["O", 0.1178, 0.3631, 0.7641], ["O", 0.4696, 0.2348, 0.4298], ["Ba", 0.0625, 0.3068, 0.5523], ["Ba", 0.4286, 0.2288, 0.977], ["Ba", 0.8795, 0.8171, 0.0896], ["Sc", 0.6809, 0.2352, 0.1328], ["O", 0.4683, 0.734, 0.0222], ["O", 0.6242, 0.3634, 0.6131], ["O", 0.8866, 0.0088, 0.1887], ["Sc", 0.8255, 0.6127, 0.8675], ["O", 0.0404, 0.0833, 0.3929], ["O", 0.3886, 0.2794, 0.1976], ["O", 0.041, 0.5134, 0.6045], ["O", 0.7876, 0.5745, 0.467], ["O", 0.428, 0.6437, 0.4244], ["Ba", 0.5223, 0.5367, 0.9262], ["Ba", 0.3846, 0.4031, 0.4092], ["Ba", 0.9536, 0.5165, 0.3962], ["Sc", 0.2415, 0.8914, 0.2578], ["O", 0.9472, 0.6905, 0.9596], ["O", 0.9522, 0.6279, 0.213], ["O", 0.0716, 0.7144, 0.4398], ["O", 0.4981, 0.6654, 0.7698], ["O", 0.3529, 0.4683, 0.5971], ["O", 0.9753, 0.1955, 0.9232], ["Ba", 0.638, 0.0753, 0.8994], ["Ba", 0.3262, 0.7359, 0.8183], ["O", 0.04, 0.9031, 0.5936], ["Ba", 0.4734, 0.1104, 0.2742], ["Sc", 0.9699, 0.0185, 0.5166], ["Ba", 0.7111, 0.9749, 0.2719], ["Sc", 0.0674, 0.5077, 0.7615], ["Sc", 0.684, 0.9418, 0.5504], ["Sc", 0.9171, 0.0939, 0.0468], ["O", 0.7116, 0.6577, 0.9833], ["O", 0.1525, 0.6282, 0.8334]]}, "run_times": ["r²SCAN and HSE06 on the channel's crystal in our DFT code (8 atoms): 8 s on 16 vCPUs (Intel Xeon).", "melt and quench of the insulator on the channel with PET-MAD, 10 runs (266 atoms): 662 to 1,592 s each on 16 vCPUs (AMD EPYC, Intel Xeon).", "r²SCAN relaxation of the stack in our DFT code, 10 runs (362 atoms): 300 to 549 s each on 16 vCPUs (AMD EPYC, Intel Xeon).", "melt, quench and vibrations of the glass with PET-MAD, on its energy's gradient, 6 runs (99 atoms): 2,671 to 3,011 s each on 4 vCPUs (AMD EPYC).", "r²SCAN relaxation of the glass in our DFT code, 6 runs (99 atoms): 139 to 672 s each on 16 vCPUs (AMD EPYC, Intel Xeon).", "levels of the glass in our DFT code, once with HSE06 and twice with dielectric-dependent PBE0, 6 runs (99 atoms): 360 to 432 s each on 16 vCPUs (AMD EPYC)."]}